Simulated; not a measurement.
{"formula": "Sc5Al2", "space_group": "R-3m", "property": "relaxed structure and formation energy", "method": {"name": "r²SCAN", "program": "dft", "known_error": "On alloys and other crystals with few anions or none in our tests, it missed measured formation enthalpies by 0.05 eV per atom and volumes by 1.5% on average. Its competing phases and elements may have used any of our builds. Put on one zero, their energies agreed within 0.13 meV per atom in nine of ten, but about one magnetic run in fifty ended in another state."}, "notes": ["A learned potential took the relaxation's first steps, and DFT finished it. No distortion of lower symmetry was looked for, except any that an order of spins or orbitals brings, so the crystal may be unstable against one.", "The hull is built from a list of measured and predicted phases of these elements, in the same method. Most of those were relaxed by a learned potential and then loosely by DFT, which in a few left the potential's cell as it was.", "In our tests the cohesive energies of 22 transition metals missed by 0.4 eV per atom on average, and a compound carries its elements' errors in proportion.", "The states at the Fermi level are averaged over about 0.1 eV.", "A label such as Sc1 counts that element's sites, in the structure's order.", "The formation energy is relative to hcp Sc (ferromagnetic in r²SCAN, unlike the real metal; the moments lower that metal by about 40 meV per Sc atom) and fcc Al.", "Our list of phases has no other structure of this formula, so none was compared."], "values": {"formation_energy_eV_per_atom": -0.268, "energy_above_hull_meV_per_atom": 62, "cohesive_energy_eV_per_atom": 4.17, "band_gap_eV": 0.0, "states_at_fermi_level_per_eV_per_atom": 0.85, "unenhanced_sommerfeld_coefficient_mJ_per_K2_per_mol_of_atoms": 2.01, "density_g_per_cm3": 3.07, "volume_Å3_per_atom": 21.51, "magnetic_order": "none", "dimensions_of_bonding": 3, "is_polar": false, "nearest_neighbours_Å": {"Sc–Al": 2.85}, "neighbours": {"Sc1": "6 Al at 3.04 Å and 8 Sc (2 at 3.28 and 6 at 3.42 Å)", "Sc2": "1 Al at 2.85 Å and 10 Sc at 2.91 to 3.49 Å", "Sc3": "4 Al (3 at 2.95 and 1 at 3.01 Å) and 10 Sc at 3.14 to 3.49 Å", "Al": "8 Sc at 2.85 to 3.04 Å [cube]"}, "shortest_distances_of_other_pairs_Å": {"Al–Al": 3.59}, "lowest_mixture_of_other_formulas": [{"formula": "Sc3Al", "space_group": "P6_3/mmc", "share_of_atoms": 0.571, "formation_energy_eV_per_atom": -0.295, "structure_is_from": "the Materials Project"}, {"formula": "Sc2Al", "space_group": "P6_3/mmc", "share_of_atoms": 0.429, "formation_energy_eV_per_atom": -0.376, "structure_is_from": "the Materials Project"}], "energy_above_that_mixture_meV_per_atom": 62}, "structure": {"cell": {"a": 4.905, "c": 21.677}, "sites": [["Sc", "3a", 0, 0, 0], ["Sc", "6c", 0, 0, 0.1512], ["Sc", "6c", 0, 0, 0.4215], ["Al", "6c", 0, 0, 0.2825]], "relaxed_in": "r²SCAN", "before_relaxation": {"source": "a calculated one from the Alexandria database", "space_group": "R-3m", "cell": {"a": 4.9, "c": 21.659}, "sites": [["Sc", "3a", 0, 0, 0], ["Sc", "6c", 0, 0, 0.1522], ["Sc", "6c", 0, 0, 0.4222], ["Al", "6c", 0, 0, 0.2835]]}}, "notes_on_the_results": {"notes": ["The relaxed crystal is itself among the listed phases, one from Alexandria.", "No lower state came from starting with parallel or opposed spins."]}, "run_times": {"relaxation_and_ground_state": ["The learned potential PET-MAD, first guess at the structure, which DFT may not use (7 atoms): 15 s on 4 vCPUs (AMD EPYC).", "r²SCAN single point, 16 runs (7 atoms): from 7 s (320 k-points, light settings) to 21 s (320 k-points, spin-polarised, light settings) on 4 vCPUs (AMD EPYC), summing to 3.8 min.", "r²SCAN relaxation (7 atoms, 256 k-points, 5 steps): 14 s on 4 vCPUs (AMD EPYC).", "r²SCAN single point with band energies (7 atoms, 320 k-points, bands at 154 k-points): 17 s on 4 vCPUs (AMD EPYC).", "Together these used 18 vCPU-minutes."]}}